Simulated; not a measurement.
{"formula": "InVF6", "space_group": "P-31c", "property": "magnetocrystalline anisotropy and orbital moments", "method": {"name": "r²SCAN with spin–orbit coupling, in the projected form, by second variation, without the spins' canting", "program": "dft", "known_error": "Our tests hardly cover such a crystal, and so don't give its error. r²SCAN has no unique form for spins that can tilt. On 60 random magnets with small cells, in the DFT code but with older PAW data and coarser k-meshes, the spin–orbit part in its multicollinear form, which we trust less, differed from the projected form's by a median of 21%, and had the other sign for 6."}, "notes": ["These values belong to the calculated collinear order, which may well not be the real one, and another order would have others.", "The anisotropy is for 0 K, and includes the dipolar energy. We haven't tested the orbital moments against measurements.", "The remaining notes are on the crystal's structure and ground state.", "In our tests on five chlorides and bromides, the gap in r²SCAN with a U was up to 1.5 eV too narrow. We have tested no fluoride, whose gap may be several eV too narrow.", "r²SCAN+U can choose the wrong magnetic order, or give one to a crystal that really has none."], "caution": "Some of these results are doubtful; see the notes after them.", "values": {"anisotropy_constant_MJ_per_m3": -0.22, "anisotropy_energy_meV_per_magnetic_atom": -0.14, "easy_plane_at_right_angles_to": "c", "direction_is_clear_of_the_known_error": null, "field_that_turns_it_out_of_the_plane_T": 2.5, "spin_magnetisation_T": 0.22, "orbital_moments_μB": {"spins along c": {"V": -0.027}, "spins along [1 −1 0]": {"V": -0.038}}}, "structure": {"cell": {"a": 5.061, "c": 9.472}, "sites": [["In", "2c", "1/3", "2/3", 0.25], ["V", "2b", 0, 0, 0], ["F", "12i", 0.0181, 0.3201, 0.1202]], "relaxed_in": "r²SCAN+U (U = 1 eV on V)", "starting_structure": "a calculated one from the Alexandria database"}, "ground_state": {"method": "r²SCAN+U", "program": "dft", "energy_above_hull_meV_per_atom": 7, "magnetic_order": "ferromagnetic", "kind_of_order_is_decided_in_this_method": false}, "notes_on_the_results": {"notes": ["These values may be far off, even in sign, since it is an insulator whose V has 2 of one spin's d orbitals, and none of the other's, over 80% full.", "Spin–orbit coupling is added to the collinear state by second variation. In r²SCAN the spin moments within atomic spheres are V 1.54 μB. This calculation leaves out the U, so its moments and gap differ from the ground state's. Without spin–orbit coupling, and on a rough k-mesh, the gap is about 1.2 eV.", "The spins come out lying in the plane at right angles to c. Along c they cost 0.143 meV per magnetic atom more, so K = −0.219 MJ/m³. In our tests on insulators semilocal functionals have missed by as much as this K, so which direction is easiest is in some doubt.", "In meV per magnetic atom, the energy along [1 −1 0] less that along c is made of −0.142 from spin–orbit coupling in second variation and −0.001 from the dipolar fields between the atoms (without a sample's shape). Half the change in each element's spin–orbit energy is In +0.003, V −0.129, F −0.016. That splits what two elements cause together equally between them, and would add up to the first part if second order were exact.", "Orbital moments are means over a site's atoms, projected on orthogonalised (Löwdin) atomic orbitals, in second variation, and positive where parallel to the atom's spin.", "As a magnet it has no easy axis, and so no magnetic hardness.", "The dipolar part is summed over the spin density of the run without spin–orbit coupling. It leaves out each atom's field on itself, taking an atom to be all the points that lie nearest to it. With touching spheres as the atoms, it would be −0.005 meV per magnetic atom, in place of −0.001.", "In its projected form, r²SCAN sees the spin density only along the direction that is being tested, so a tilt of the spins away from that direction has no exchange field. Symmetry lets the spins cant when they lie along some of these directions. The projected form leaves out the energy of that canting, which can exceed the whole anisotropy, and reverse its sign. Second variation in the multicollinear form, which includes canting but can also give an ion a false anisotropy, above all one of spin ½, would make the whole energy along [1 −1 0] less that along c −0.025 meV per magnetic atom, in place of −0.143.", "The finest k-mesh has 384 points, with a smearing of 0.05 eV. The directions are compared by their free energies at that smearing. The PAW data and the cutoff, of 627 eV, are the defaults of the DFT code.", "The remaining notes are on the crystal's structure and ground state.", "The magnetic order is undecided, since the lowest states are too close to rank with confidence."]}, "run_times": {"this_property": ["r²SCAN single point (16 atoms, 48 k-points, spin-polarised): 19 s on 4 vCPUs (Intel Xeon).", "NumPy and SciPy, dipolar sum over the spin density: 22 s on 4 vCPUs (Intel Xeon).", "r²SCAN single point with force-theorem magnetic anisotropy, continued from the converged state, 2 runs (16 atoms, 48 k-points, 384-point k-mesh for the non-self-consistent bands, spin-polarised): 2.1 to 3.0 min each on 4 vCPUs (Intel Xeon).", "Together these used 23 vCPU-minutes."]}}